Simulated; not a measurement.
{"formula": "Cs2PbNb6Cl18", "space_group": "R-3", "property": "band gap under pressure", "method": {"name": "r²SCAN+rVV10, from cells of slightly less and more volume with the shape and atoms relaxed, at 0 K", "program": "dft", "known_error": "In our tests of r²SCAN on nine mostly stiff crystals without moments, the gap's dE/d ln V was on average 1.0 eV from the measured one and its dE/dP 7 meV per GPa, though a soft crystal's error per GPa can be many times that."}, "notes": ["The slopes leave out spin–orbit coupling, which can change them."], "caution": "Some of these results are doubtful; see the notes after them.", "values": {"gap_slope_with_pressure_meV_per_GPa": -4.5, "gap_slope_with_log_volume_eV": 0.12, "least_direct_gap_slope_with_log_volume_eV": -0.18, "hydrostatic_bulk_modulus_GPa": 26.8}, "structure": {"cell": {"a": 9.451, "c": 26.162}, "sites": [["Cs", "6c", 0, 0, 0.2771], ["Pb", "3a", 0, 0, 0], ["Nb", "18f", 0.0347, 0.1934, 0.5454], ["Cl", "18f", 0.0303, 0.2625, 0.9364], ["Cl", "18f", 0.0405, 0.2286, 0.3924], ["Cl", "18f", 0.0629, 0.2526, 0.166]], "relaxed_in": "r²SCAN+rVV10", "starting_structure": "a measured one from the Crystallography Open Database"}, "ground_state": {"method": "r²SCAN+rVV10", "program": "dft", "energy_above_hull_meV_per_atom": 0, "band_gap_eV": 1.19, "band_gap_with_spin_orbit_eV": 1.18, "magnetic_order": "none"}, "notes_on_the_results": {"notes": ["With 2% less and more volume (steps of 0.02 in ln V), and the shape and atoms relaxed, the pressure changes by +0.58 and −0.49 GPa, which is a bulk modulus of 26.8 GPa. Each 1% of volume changes a by 0.36% and c by 0.27%.", "The r²SCAN+rVV10 gap changes by −3 meV when squeezed and by +2 meV when stretched, so dE/d ln V is 0.12 eV and dE/dP is −4.5 meV per GPa.", "The least direct gap changes by +3 meV when squeezed and by −4 meV when stretched, so its dE/d ln V is −0.18 eV and its dE/dP is 6.7 meV per GPa.", "A slope of under 1 eV in the volume is within the method's error, so even its sign is unsure.", "The remaining notes are on the crystal's structure and ground state.", "Spin–orbit coupling narrows the gap in r²SCAN+rVV10 little, if at all. In our tests on such compounds of Pb, Bi or Po, that gap was typically 20 to 30% narrower than HSE06's, which may itself be too wide."]}, "run_times": {"this_property": ["r²SCAN+rVV10 relaxation in a fixed cell, 7 runs (27 atoms, 4×4×4 k-mesh): from 13 s (1 step) to 28 s (4 steps) on 16 vCPUs (AMD EPYC), summing to 2.5 min.", "r²SCAN+rVV10 single point with band energies, 3 runs (27 atoms, 16 k-points, bands at 28 k-points): 11 to 12 s each on 16 vCPUs (AMD EPYC), summing to 35 s.", "Together these used 49 vCPU-minutes."]}}